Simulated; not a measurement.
{"formula": "InAlAs2", "space_group": "I-42d", "property": "point defect", "of": {"defect": "As on Al's site"}, "method": {"name": "r²SCAN+rVV10 supercell at one k-point, searched from several starting structures in PBEsol, corrected for its size, and set against HSE06's band edges", "program": "VASP 6.6.1, with our DFT code for the band edges and the permittivity, and pydefect 0.10.1 for the correction", "known_error": "This sort of defect wasn't checked systematically, but donors' levels deeper than 0.1 eV were 0.4 eV from measured ones on average, and anion vacancies' 0.6 eV; formation energies were 0.5 eV off for Schottky and Frenkel pairs, nearly all in halides, and a like calculation of neutral oxygen vacancies was 0.8 eV off."}, "notes": ["Charges from +2 to −2 were calculated, in a supercell of 48 atoms whose images lie 11.0 Å apart. There, at one mean-value k-point, away from Γ, VASP relaxed 14 defect structures with PBEsol, and then, with r²SCAN+rVV10, the best at each charge that the defect held. A relaxation stops, often at its first step in the second functional, once it is predicted to gain under 4 meV more in the first or 8 meV in the second, and that gain is counted. One that runs out of steps may have up to 50 meV left. The size correction (after Kumagai and Oba) uses a static permittivity of 12.2 to 12.3 by axis.", "Only the nearest neighbours are listed, so longer bonds may be left out.", "The remaining notes are on the crystal's structure and ground state.", "The gap in r²SCAN+rVV10 is typically 20 to 30% too narrow, by our tests."], "structure": {"cell": {"a": 5.871, "c": 11.689}, "sites": [["In", "4a", 0, 0, 0], ["Al", "4b", 0, 0, 0.5], ["As", "8d", 0.2761, 0.25, 0.125]], "relaxed_in": "r²SCAN+rVV10", "starting_structure": "a calculated one from the Alexandria database"}, "values": {"host_band_gap_eV": 1.64, "stable_charges": [2, 1, 0], "transition_levels": [{"charges": "+2/+1", "above_valence_band_eV": 0.54, "below_conduction_band_eV": 1.1}, {"charges": "+1/0", "above_valence_band_eV": 0.95, "below_conduction_band_eV": 0.68}], "formation_energy_with_fermi_level_at_valence_band_top_eV": {"+2": 0.06, "+1": 0.59, "0": 1.55, "-1": 3.41, "-2": 5.51}, "formation_energy_with_fermi_level_in_mid_gap_eV": 1.41, "growth_for_these_energies": {"favours_the_defect": "most", "chemical_potentials_from_elements_at_0_K_eV": {"As": 0.0, "Al": -1.22}, "in_equilibrium_with": ["elemental As", "solid InAs from the Materials Project"]}, "opposite_growth": {"chemical_potentials_from_elements_at_0_K_eV": {"As": -0.72, "Al": -0.49}, "in_equilibrium_with": ["elemental In", "solid AlAs from the Materials Project"], "adds_to_formation_energy_eV": 1.45}, "unpaired_electrons": {"+2": 0, "+1": 1, "0": 0}, "capture_of_a_carrier": {"charge_before": 0, "captures": "hole", "zero_phonon_line_eV": 0.96, "relaxation_energy_eV": 0.13, "mean_phonon_energy_meV": 26, "huang_rhys_factor": 5.1, "classical_barrier_to_nonradiative_capture_eV": 1.29, "emission_peak_if_radiative_eV": 0.82, "emission_width_at_300_K_eV": 0.2}}, "ground_state": {"method": "r²SCAN+rVV10", "program": "our DFT code", "energy_above_hull_meV_per_atom": 0, "magnetic_order": "none"}, "notes_on_the_results": {"notes": ["Aligned by the mean electrostatic potential, HSE06's valence-band top lies 0.19 eV below r²SCAN+rVV10's, and its conduction-band bottom 0.11 eV above r²SCAN+rVV10's, whose gap is 1.34 eV with the supercell's settings. Unless it is said below, a deep level stays put while those edges move, so its depth changes by that edge's shift.", "No negative state was found to be stable in the gap (though the crossing (0/−1) lies only 0.22 eV inside the conduction band).", "At a charge of +2, it has 4 As at 2.47 Å, where Al had 4 As at 2.45 Å. At a charge of +1, with one unpaired electron and 78% of the atoms' spin on five As, it has 4 As at 2.53 Å, where Al had 4 As at 2.45 Å. At a charge of 0, it has 4 As at 2.56 to 2.59 Å, where Al had 4 As at 2.45 Å.", "At a charge of −2 it or the atoms near it can rearrange, but the best such structure that was found misses being stable by 0.69 eV where it comes nearest: it has 4 As at 2.57 to 2.98 Å, where Al had 4 As at 2.45 Å, and lies 0.9 Å off the site.", "At a charge of 0 the defect can capture a hole from the valence-band top, which frees 0.96 eV. The atoms then move, by 2.3 amu^½ Å in mass-weighted distance, and give 0.13 eV to phonons, so the emission peaks at 0.82 eV. Of that relaxation, 0.04 eV is the correction for the cell's size, mostly for the ions' polarisation beyond it. The motion and its forces are only those within the cell. By the forces that set off that motion, the phonons' mean energy is 26 meV, and so the Huang–Rhys factor is 5.1. That makes the band 0.14 eV wide at half its height in the cold, and 0.20 eV at 300 K. The two states' parabolas cross 1.3 eV up, which is the classical barrier to capture without light. Any error in HSE06's gap passes into these energies. Stiff modes rule the phonons' mean energy, so the Huang–Rhys factor is a lower bound. In our tests in GaN, this method's emission peaks were 0.15 to 0.9 eV too low.", "The remaining notes are on the crystal's structure and ground state.", "An estimate puts this formula's other structure higher. It rests on a stored DFT result in our DFT code's r²SCAN, shifted by a fit to the scale of our DFT code's r²SCAN+rVV10. Only the shift depends on a structure that a learned potential relaxed."]}, "run_times": {"this_property": ["Our DFT code, r²SCAN single point, 2 runs (8 atoms): 7 s (75 k-points) and 9 s (200 k-points) on 4 vCPUs (AMD EPYC).", "Our DFT code, r²SCAN single point with band energies, 3 runs (8 atoms): from 5 s (5×5×5 k-mesh, bands at 4 k-points) to 12 s (75 k-points, bands at 49 k-points) on 4 vCPUs (AMD EPYC), summing to 26 s.", "Our DFT code, HSE06 single point with band energies (8 atoms, 75 k-points, bands at 3 k-points): 39 s on 16 vCPUs (AMD EPYC).", "Our DFT code, r²SCAN DFPT Γ-point phonons, permittivity and Born charges with their ground state (8 atoms, 147 k-points, 8×8×8 k-mesh for the density and further k-points of its own for the field's response): 49 s on 16 vCPUs (AMD EPYC).", "pydefect, finite-size charge corrections, 16 runs: 2 to 3 s each on 4 vCPUs, summing to 34 s.", "Its runs, timed or not, include those on the perfect crystal, and any on an element, but not those behind its hull of competing phases."]}}